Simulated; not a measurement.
{"formula": "La2InGa3", "space_group": "Fmmm", "property": "relaxed structure and formation energy", "method": {"name": "r²SCAN", "program": "dft", "known_error": "On alloys and other crystals with few anions or none in our tests, it missed measured formation enthalpies by 0.05 eV per atom and volumes by 1.5% on average. Its competing phases and elements may have used any of our builds. Put on one zero, their energies agreed within 0.13 meV per atom in nine of ten, but about one magnetic run in fifty ended in another state."}, "notes": ["A learned potential took the relaxation's first steps, and DFT finished it. No distortion of lower symmetry was looked for, except any that an order of spins or orbitals brings, so the crystal may be unstable against one.", "The hull is built from a list of measured and predicted phases of these elements, in the same method. Most of those were relaxed by a learned potential and then loosely by DFT, which in a few left the potential's cell as it was.", "The states at the Fermi level are averaged over about 0.1 eV.", "A label such as La1 counts that element's sites, in the structure's order.", "The formation energy is relative to double hcp La, tetragonal In and α-Ga.", "Our list of phases has no other structure of this formula, so none was compared."], "structure": {"cell": {"a": 8.832, "b": 9.037, "c": 15.28}, "sites": [["La", "8f", 0.25, 0.25, 0.25], ["La", "8h", 0, 0.2485, 0], ["In", "8i", 0, 0, 0.3337], ["Ga", "8i", 0, 0, 0.1614], ["Ga", "16n", 0.2423, 0, 0.0806]], "relaxed_in": "r²SCAN", "before_relaxation": {"source": "a calculated one from the Alexandria database", "space_group": "Fmmm", "cell": {"a": 8.895, "b": 8.932, "c": 15.447}, "sites": [["La", "8f", 0.25, 0.25, 0.25], ["La", "8h", 0, 0.2484, 0], ["In", "8i", 0, 0, 0.3334], ["Ga", "8i", 0, 0, 0.1617], ["Ga", "16n", 0.2427, 0, 0.0806]]}}, "values": {"formation_energy_eV_per_atom": -0.755, "energy_above_hull_meV_per_atom": 27, "cohesive_energy_eV_per_atom": 3.88, "band_gap_eV": 0.0, "states_at_fermi_level_per_eV_per_atom": 0.46, "unenhanced_sommerfeld_coefficient_mJ_per_K2_per_mol_of_atoms": 1.08, "density_g_per_cm3": 6.56, "volume_Å3_per_atom": 25.41, "magnetic_order": "none", "dimensions_of_bonding": 3, "is_polar": false, "nearest_neighbours_Å": {"Ga–Ga": 2.46, "In–Ga": 2.63, "La–Ga": 3.34, "La–In": 3.41}, "neighbours": {"La1": "4 In at 3.41 Å and 8 Ga at 3.44 Å", "La2": "10 Ga (6 at 3.34 and 4 at 3.44 Å) and 2 In at 3.41 Å", "In": "3 Ga at 2.63 Å and 6 La at 3.41 Å", "Ga1": "2 Ga at 2.47 Å, 1 In at 2.63 Å and 6 La (2 at 3.34 and 4 at 3.44 Å)", "Ga2": "2 Ga at 2.46 and 2.47 Å, 1 In at 2.63 Å and 6 La (2 at 3.34 and 4 at 3.44 Å)"}, "lowest_mixture_of_other_formulas": [{"formula": "LaGa2", "space_group": "P6/mmm", "share_of_atoms": 0.75, "formation_energy_eV_per_atom": -0.819, "structure_is_from": "the Materials Project"}, {"formula": "LaIn2", "space_group": "Imma", "share_of_atoms": 0.25, "formation_energy_eV_per_atom": -0.67, "structure_is_from": "the Materials Project"}], "energy_above_that_mixture_meV_per_atom": 27}, "notes_on_the_results": {"notes": ["No lower state came from starting with parallel or opposed spins."]}, "run_times": {"relaxation_and_ground_state": ["The learned potential PET-MAD, first guess at the structure, which DFT may not use (12 atoms): 12 s on 4 vCPUs (AMD EPYC).", "r²SCAN single point, 6 runs (12 atoms): from 13 s (128 k-points, light settings) to 29 s (128 k-points, spin-polarised, light settings) on 4 vCPUs (AMD EPYC), summing to 2.5 min.", "r²SCAN single point, 5 runs: from 14 s to 21 s (both of those: 24 atoms, 64 k-points, spin-polarised, light settings) on 16 vCPUs (AMD EPYC), summing to 82 s.", "r²SCAN relaxation (12 atoms, 147 k-points, 5 steps): 14 s on 16 vCPUs (AMD EPYC).", "r²SCAN single point with band energies (12 atoms, 147 k-points, bands at 137 k-points): 24 s on 16 vCPUs (AMD EPYC).", "Together these used 43 vCPU-minutes."]}}